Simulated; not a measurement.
{"formula": "SeF", "space_group": "P1", "property": "lattice thermal conductivity", "of": {"temperature_K": 300}, "method": {"name": "the phonons' Boltzmann equation by relaxation times, with three-phonon and isotope scattering, and wave-like tunnelling between branches, on forces from r²SCAN+rVV10", "program": "The DFT code and phono3py 4.13, with our own scripts for the force constants", "known_error": "In our tests near 300 K, some in PBEsol, crystals that were too anharmonic for this method or had imaginary modes came out at 0.3 to 4 times the measured value."}, "notes": ["An element's sites are numbered in the order in which the structure lists them.", "Wavevectors q are in the reciprocal axes of the conventional cell.", "The remaining notes are on the crystal's structure and ground state.", "The gap of a halide in r²SCAN+rVV10 is typically 25 to 35% too narrow, by our tests."], "caution": "Some of these results are doubtful; see the notes after them.", "structure": {"cell": {"a": 4.84, "b": 4.476, "c": 8.126, "alpha": 85.95, "beta": 69.21, "gamma": 83.68}, "sites": [["Se", "1a", 0, 0, 0], ["Se", "1a", 0.3044, 0.6452, 0.4569], ["Se", "1a", 0.4995, 0.6561, 0.6843], ["Se", "1a", 0.8798, 0.9794, 0.5654], ["F", "1a", -0.0437, 0.36, 0.8847], ["F", "1a", 0.3178, 0.1296, 0.0058], ["F", "1a", 0.7604, 0.1733, 0.1858], ["F", "1a", 1.0683, 0.7006, 0.1444]], "relaxed_in": "r²SCAN+rVV10", "starting_structure": "a calculated one from the Alexandria database"}, "values": {"conductivity_W_per_m_K": null}, "ground_state": {"method": "r²SCAN+rVV10", "program": "dft", "energy_above_hull_meV_per_atom": 33, "magnetic_order": "none"}, "notes_on_the_results": {"notes": ["The conductivity isn't settled, since the fitted force constants give imaginary phonons, among them one of 15i cm⁻¹ at q = (3/13, 2/13, −18/91) (in the Brillouin zone of P1), with 54% of its kinetic energy on Se (21% on Se1 and 12% on Se4) and 46% on F (15% on F3 and 15% on F4), so the crystal may be unstable at 0 K in this method, though the error from the fit or the k-points can be as large in a soft mode.", "With the imaginary modes simply left out, phono3py gives 0.47 W/(m K) at 300 K, as a mean over directions, with principal values from 0.30 to 0.64. That is by relaxation times and tunnelling, and without four-phonon scattering. It may be far off, and counts as no value. In our test in DFT, five real crystals with modes of up to 110i cm⁻¹ came out at 0.3 to 1.9 times their measured conductivities.", "Its harmonic spectrum, by frozen waves, leaves it unsettled whether any mode is imaginary.", "The remaining notes are on the crystal's structure and ground state.", "The crystal's relaxation moved far from the starting structure."]}, "run_times": {"this_property": ["Drawing of randomly displaced supercells: 1 s on 4 vCPUs (AMD EPYC).", "r²SCAN+rVV10 single point, 170 runs: from 4 s (24 atoms, 18 k-points) to 22 s (32 atoms, 16 k-points) on 16 vCPUs, summing to 26 min.", "r²SCAN+rVV10 single point, 130 runs: from 15 s (24 atoms, 16 k-points) to 36 s (32 atoms, 2×2×2 k-mesh) on 4 vCPUs (Intel Xeon), summing to 55 min.", "r²SCAN DFPT permittivity and Born charges with their ground state (8 atoms, 90 k-points, further k-points of its own for the field's response): 35 s on 16 vCPUs (Intel Xeon).", "phono3py, harmonic phonons, after a fit of force constants to given forces (8 atoms, 1,183 q-points): 5.5 min on 16 vCPUs (AMD EPYC).", "phono3py, phonon Boltzmann transport by relaxation times with three-phonon scattering, after a fit of force constants to given forces (8 atoms, 1,183 q-points): 10 min on 16 vCPUs (AMD EPYC).", "Together these used 15 vCPU-hours."]}}